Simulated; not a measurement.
{"formula": "La4Cu6MnS10", "space_group": "P-1", "property": "formation and cohesive energy", "units": {"formation energy": "eV per atom", "cohesive energy": "eV per atom"}, "notes": ["The measured volume is a single paper's, mostly at room temperature, and other papers' can differ from it by 1 or 2%.", "These energies are for 0 K, without zero-point motion, and without spin–orbit coupling unless their method names it.", "The starting structure is a measured one from the Crystallography Open Database, with 21 atoms in the primitive cell.", "The ground states with a U are in PBE+U (U = 3.9 eV on Mn).", "Each ground state has the lowest of a few collinear magnetic orders, which needn't be the real crystal's.", "A method without structure_from relaxed the crystal itself. Its time sums all of its runs on this crystal, with any search of magnetic orders. A method with structure_from starts from that ground state, whose runs its time leaves out, and so does one with relaxed_again_from, which then relaxes the crystal by its own method. Runs on elements and free atoms, which many crystals share, are mostly left out too. Machines differ, so like runs' times can differ severalfold. K-points are counted before symmetry."], "caution": "Some of these results are doubtful; see the notes after them.", "calculated": {"the local density approximation": [{"method": "LDA", "program": "our DFT code", "notes": ["Its PAW files were made for PBE, and in tests two programs' LDA formation energies typically differed by 0.01 eV per atom, and by 0.02 in oxides."], "values": {"formation energy": -1.244}, "volume_above_measured_percent": -7.2, "magnetic_order": "antiferromagnetic", "vCPU_hours": 3.9, "longest_run": "Our DFT code, LDA single point with band energies (42 atoms, 60 k-points, bands at 126 k-points, spin-polarised): 2.8 min on 16 vCPUs (AMD EPYC)"}], "GGAs": [{"method": "BLYP", "program": "our DFT code", "values": {"formation energy": -1.228}, "volume_above_measured_percent": 8.9, "magnetic_order": "antiferromagnetic", "vCPU_hours": 7.1, "longest_run": "Our DFT code, BLYP single point (42 atoms, 60 k-points, spin-polarised): 7.4 min on 32 vCPUs (AMD EPYC)"}, {"method": "PBE", "program": "VASP 6.6.1", "values": {"formation energy": -1.197}, "volume_above_measured_percent": 0.8, "magnetic_order": "ferromagnetic, undecided"}, {"method": "PBE", "program": "our DFT code", "values": {"formation energy": -1.199}, "volume_above_measured_percent": 0.8, "magnetic_order": "antiferromagnetic", "vCPU_hours": 4.3, "longest_run": "Our DFT code, PBE single point (42 atoms, 60 k-points, spin-polarised): 4.1 min on 32 vCPUs (AMD EPYC)"}, {"method": "PBEsol", "program": "our DFT code", "values": {"formation energy": -1.231}, "volume_above_measured_percent": -4.5, "magnetic_order": "antiferromagnetic", "vCPU_hours": 3.0, "longest_run": "Our DFT code, PBEsol single point with band energies (42 atoms, 60 k-points, bands at 77 k-points, spin-polarised): 2.1 min on 16 vCPUs (AMD EPYC)"}, {"method": "PBEsol", "program": "VASP 6.6.1", "values": {"formation energy": -1.23}, "volume_above_measured_percent": -4.3, "magnetic_order": "antiferromagnetic"}, {"method": "revPBE", "program": "our DFT code", "values": {"formation energy": -1.149}, "volume_above_measured_percent": 3.4, "magnetic_order": "antiferromagnetic", "vCPU_hours": 4.5, "longest_run": "Our DFT code, revPBE single point (42 atoms, 60 k-points, spin-polarised): 5.2 min on 32 vCPUs (AMD EPYC)"}, {"method": "RPBE", "program": "our DFT code", "values": {"formation energy": -1.144}, "volume_above_measured_percent": 4.4, "magnetic_order": "antiferromagnetic", "vCPU_hours": 4.8, "longest_run": "Our DFT code, RPBE single point (42 atoms, 60 k-points, spin-polarised): 4.8 min on 32 vCPUs (AMD EPYC)"}], "GGAs with dispersion forces": [{"method": "BEEF-vdW", "program": "VASP 6.6.1", "values": {"formation energy": -1.234}, "volume_above_measured_percent": 3.0, "magnetic_order": "ferromagnetic, undecided"}, {"method": "optB86b-vdW", "program": "VASP 6.6.1", "values": {"formation energy": -1.278}, "volume_above_measured_percent": -1.7, "magnetic_order": "ferromagnetic, undecided"}, {"method": "optB88-vdW", "program": "VASP 6.6.1", "values": {"formation energy": -1.307}, "volume_above_measured_percent": 0.7, "magnetic_order": "ferromagnetic, undecided"}, {"method": "PBE+D3", "program": "our DFT code", "caution": "Some of these results are doubtful; see the notes after them.", "values": {"formation energy": -1.245}, "volume_above_measured_percent": -3.9, "magnetic_order": "antiferromagnetic", "vCPU_hours": 3.4, "longest_run": "Our DFT code, PBE+D3 single point with band energies (42 atoms, 60 k-points, bands at 77 k-points, spin-polarised): 2.5 min on 16 vCPUs (AMD EPYC)"}, {"method": "rev-vdW-DF2", "program": "VASP 6.6.1", "values": {"formation energy": -1.277}, "volume_above_measured_percent": -1.4, "magnetic_order": "ferromagnetic, undecided"}, {"method": "revPBE+D3", "program": "our DFT code", "caution": "Some of these results are doubtful; see the notes after them.", "values": {"formation energy": -1.252}, "volume_above_measured_percent": -5.8, "magnetic_order": "antiferromagnetic", "vCPU_hours": 4.1, "longest_run": "Our DFT code, revPBE+D3 single point with band energies (42 atoms, 60 k-points, bands at 76 k-points, spin-polarised): 3.6 min on 16 vCPUs (AMD EPYC)"}, {"method": "rVV10", "program": "VASP 6.6.1", "values": {"formation energy": -1.236}, "volume_above_measured_percent": 2.8, "magnetic_order": "ferromagnetic, undecided"}, {"method": "vdW-DF-cx", "program": "VASP 6.6.1", "values": {"formation energy": -1.272}, "volume_above_measured_percent": -3.5, "magnetic_order": "ferromagnetic, undecided", "notes_on_the_results": {"notes": ["Its formation energy is from double hcp La (space group P6_3/mmc), fcc Cu (space group Fm-3m), antiferromagnetic fcc Mn (space group Fm-3m, not its usual form) and orthorhombic S₈ (space group Fddd)."]}}, {"method": "vdW-DF2", "program": "VASP 6.6.1", "values": {"formation energy": -1.307}, "volume_above_measured_percent": 12.2, "magnetic_order": "ferromagnetic, undecided"}, {"method": "vdW-DF3-opt2", "program": "VASP 6.6.1", "values": {"formation energy": -1.281}, "volume_above_measured_percent": -2.0, "magnetic_order": "ferromagnetic, undecided", "notes_on_the_results": {"notes": ["Its formation energy is from double hcp La (space group P6_3/mmc), fcc Cu (space group Fm-3m), antiferromagnetic fcc Mn (space group Fm-3m, not its usual form) and orthorhombic S₈ (space group Fddd)."]}}], "meta-GGAs": [{"method": "LAK", "program": "VASP 6.6.1", "values": {"formation energy": -1.428}, "volume_above_measured_percent": 6.0, "magnetic_order": "ferromagnetic, undecided", "notes_on_the_results": {"notes": ["Its formation energy is from double hcp La (space group P6_3/mmc, antiferromagnetic in LAK, unlike the real metal), fcc Cu (space group Fm-3m), antiferromagnetic δ-Mn (space group Im-3m, not its usual form) and orthorhombic S₈ (space group Fddd)."]}}, {"method": "MS2", "program": "VASP 6.6.1", "values": {"formation energy": -1.256}, "volume_above_measured_percent": -1.5, "magnetic_order": "ferromagnetic, undecided", "notes_on_the_results": {"notes": ["Its formation energy is from double hcp La (space group P6_3/mmc), fcc Cu (space group Fm-3m), antiferromagnetic distorted δ-Mn (space group I4/mmm, not its usual form) and orthorhombic S₈ (space group Fddd)."]}}, {"method": "revTPSS", "program": "VASP 6.6.1", "notes": ["In our tests this functional took one or more elements, which it isn't run on, to energies that seem too low by over 0.1 eV per atom. A compound could do the same."], "values": {"formation energy": -1.201}, "volume_above_measured_percent": -2.1, "magnetic_order": "ferromagnetic, undecided"}, {"method": "r²SCAN", "program": "our DFT code", "values": {"formation energy": -1.432, "cohesive energy": 4.85}, "volume_above_measured_percent": 0.0, "magnetic_order": "antiferromagnetic", "vCPU_hours": 2.2, "longest_run": "Our DFT code, r²SCAN single point with band energies (42 atoms, 48 k-points, bands at 82 k-points, spin-polarised): 2.1 min on 16 vCPUs (AMD EPYC)", "notes_on_the_results": {"notes": ["Its formation energy is from double hcp La (space group P6_3/mmc), fcc Cu (space group Fm-3m), antiferromagnetic δ-Mn (space group Im-3m, lower in r²SCAN than its usual form) and orthorhombic S₈ (space group Fddd)."]}}, {"method": "r²SCAN", "program": "VASP 6.6.1", "values": {"formation energy": -1.438, "cohesive energy": 4.85}, "volume_above_measured_percent": -0.1, "magnetic_order": "ferromagnetic, undecided", "notes_on_the_results": {"notes": ["Its formation energy is from double hcp La (space group P6_3/mmc), fcc Cu (space group Fm-3m), antiferromagnetic δ-Mn (space group Im-3m, lower in r²SCAN than its usual form) and orthorhombic S₈ (space group Fddd)."]}}, {"method": "r²SCAN+D3", "program": "our DFT code", "caution": "Some of these results are doubtful; see the notes after them.", "values": {"formation energy": -1.45}, "volume_above_measured_percent": -1.8, "magnetic_order": "antiferromagnetic", "vCPU_hours": 2.8, "longest_run": "Our DFT code, r²SCAN+D3 single point with band energies (42 atoms, 48 k-points, bands at 82 k-points, spin-polarised): 3.4 min on 16 vCPUs (AMD EPYC)"}, {"method": "r²SCAN+D4", "program": "our DFT code", "values": {"formation energy": -1.448}, "volume_above_measured_percent": -1.3, "magnetic_order": "antiferromagnetic", "vCPU_hours": 2.2, "longest_run": "Our DFT code, r²SCAN+D4 single point with band energies (42 atoms, 48 k-points, bands at 82 k-points, spin-polarised): 2.3 min on 16 vCPUs (AMD EPYC)"}, {"method": "r²SCAN+rVV10", "program": "our DFT code", "values": {"formation energy": -1.446, "cohesive energy": 5.06}, "volume_above_measured_percent": -1.5, "magnetic_order": "antiferromagnetic", "vCPU_hours": 2.9, "longest_run": "Our DFT code, r²SCAN+rVV10 single point with band energies (42 atoms, 48 k-points, bands at 82 k-points, spin-polarised): 3.8 min on 16 vCPUs (Intel Xeon)", "notes_on_the_results": {"notes": ["Its formation energy is from double hcp La (space group P6_3/mmc), fcc Cu (space group Fm-3m), antiferromagnetic δ-Mn (space group Im-3m, lower in r²SCAN+rVV10 than its usual form) and orthorhombic S₈ (space group Fddd)."]}}, {"method": "SCAN", "program": "VASP 6.6.1", "values": {"formation energy": -1.419}, "volume_above_measured_percent": -0.5, "magnetic_order": "ferromagnetic, undecided"}], "functionals with a Hubbard U": [{"method": "PBE+U", "program": "our DFT code", "is_fitted_to_such_measurements": true, "notes": ["The reference energies of O₂, F₂, Cl₂ and each metal with a U, and most values of U, were fitted to measured formation enthalpies, which may have included this crystal's."], "values": {"formation energy": -1.241}, "volume_above_measured_percent": 1.5, "magnetic_order": "antiferromagnetic", "vCPU_hours": 3.5, "longest_run": "Our DFT code, PBE+U single point with band energies (42 atoms, 60 k-points, bands at 36 k-points, spin-polarised): 3.0 min on 16 vCPUs (AMD EPYC)"}], "hybrid functionals": [{"method": "B3LYP", "program": "our DFT code", "values": {"formation energy": -1.454}, "volume_above_measured_percent": 6.4, "magnetic_order": "antiferromagnetic, undecided", "vCPU_hours": 15, "longest_run": "Our DFT code, B3LYP single point (42 atoms, 4 k-points, spin-polarised): 12 min on 32 vCPUs (Intel Xeon)"}, {"method": "HSE06", "program": "our DFT code", "values": {"formation energy": -1.441}, "volume_above_measured_percent": 0.6, "magnetic_order": "antiferromagnetic, undecided", "vCPU_hours": 17, "longest_run": "Our DFT code, HSE06 single point (42 atoms, 4 k-points, spin-polarised): 17 min on 32 vCPUs (Intel Xeon)"}, {"method": "HSE06+D3", "program": "our DFT code", "caution": "Some of these results are doubtful; see the notes after them.", "values": {}, "volume_above_measured_percent": -3.8, "magnetic_order": "antiferromagnetic, undecided", "vCPU_hours": 13, "longest_run": "Our DFT code, HSE06+D3 single point (42 atoms, 4 k-points, spin-polarised): 9.6 min on 32 vCPUs (AMD EPYC)", "notes_on_the_results": {"notes": ["Its formation energy is from double hcp La (space group P6_3/mmc), fcc Cu (space group Fm-3m), δ-Mn (space group Im-3m, not its usual form, ferromagnetic in the lowest state that our search found in HSE06+D3, unlike the real metal) and orthorhombic S₈ (space group Fddd)."]}}, {"method": "HSEsol", "program": "our DFT code", "values": {"formation energy": -1.473}, "volume_above_measured_percent": -2.8, "magnetic_order": "antiferromagnetic, undecided", "vCPU_hours": 94, "longest_run": "Our DFT code, HSEsol relaxation (42 atoms, 4 k-points, spin-polarised, 7 steps): 92 min on 32 vCPUs (Intel Xeon)"}, {"method": "PBE0", "program": "our DFT code", "values": {"formation energy": -1.464}, "volume_above_measured_percent": 0.6, "magnetic_order": "antiferromagnetic, undecided", "vCPU_hours": 13, "longest_run": "Our DFT code, PBE0 single point (42 atoms, 4 k-points, spin-polarised): 11 min on 32 vCPUs (AMD EPYC)"}, {"method": "r²SCAN0", "program": "our DFT code", "values": {"formation energy": -1.603}, "volume_above_measured_percent": 0.6, "magnetic_order": "antiferromagnetic, undecided", "vCPU_hours": 14, "longest_run": "Our DFT code, r²SCAN0 single point (42 atoms, 4 k-points, spin-polarised): 12 min on 32 vCPUs (Intel Xeon)"}, {"method": "r²SCANh", "program": "our DFT code", "values": {"formation energy": -1.504}, "volume_above_measured_percent": 0.2, "magnetic_order": "antiferromagnetic, undecided", "vCPU_hours": 14, "longest_run": "Our DFT code, r²SCANh single point (42 atoms, 4 k-points, spin-polarised): 9.9 min on 32 vCPUs (AMD EPYC)"}]}, "without_a_value": [{"methods": ["AM05 in VASP"], "why": "It ran, and gave no value of this that we count. Its report says: Elemental S couldn't be calculated in AM05, so there is no formation energy."}, {"methods": ["r²SCAN in ABINIT"], "why": "It gave no result. It was stopped before it finished."}, {"methods": ["r²SCAN-L in VASP"], "why": "Our set-up doesn't run it."}, {"methods": ["OFR2 in VASP"], "why": "Our set-up doesn't run it."}], "notes_on_the_results": {"notes_on_several_methods": [{"methods": ["BLYP", "PBE", "PBEsol", "revPBE", "RPBE", "BEEF-vdW"], "note": "Its formation energy is from double hcp La (space group P6_3/mmc), fcc Cu (space group Fm-3m), α-Mn (space group I-43m, taken as ferrimagnetic, unlike the real metal) and orthorhombic S₈ (space group Fddd)."}, {"methods": ["optB86b-vdW", "optB88-vdW", "PBE+D3", "rev-vdW-DF2", "revPBE+D3", "rVV10", "vdW-DF2", "revTPSS"], "note": "Its formation energy is from double hcp La (space group P6_3/mmc), fcc Cu (space group Fm-3m), antiferromagnetic γ-Mn (space group I4/mmm, not its usual form) and orthorhombic S₈ (space group Fddd)."}, {"methods": ["PBE+D3", "revPBE+D3", "r²SCAN+D3", "HSE06+D3"], "note": "D3's coefficients change steeply with this crystal's size, which may have given it a false cell, energy, modulus or magnetic order."}, {"methods": ["r²SCAN+D3", "r²SCAN+D4", "SCAN", "B3LYP", "HSE06", "HSEsol", "PBE0", "r²SCAN0", "r²SCANh"], "note": "Its formation energy is from double hcp La (space group P6_3/mmc), fcc Cu (space group Fm-3m), antiferromagnetic δ-Mn (space group Im-3m, not its usual form) and orthorhombic S₈ (space group Fddd)."}]}}